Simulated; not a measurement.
{"formula": "SrNiGeN", "space_group": "P4/nmm", "property": "plasma frequency and Fermi velocity", "method": {"name": "r²SCAN", "program": "The DFT code and BoltzTraP2 26.3.1", "known_error": "In our tests on 28 metals, its plasma frequencies missed the measured ones by 13% in the median and were mostly too high, most of all in the magnets Fe and FeSn, at 1.7 and 2.6 times the measured."}, "notes": ["BoltzTraP2 interpolated the bands from 147 irreducible k-points. The sums over the Fermi surface are at 300 K, without spin–orbit coupling. The plasma frequency is Drude's, unscreened. All electrons are taken to have one mean free path λ, which isn't calculated. Correlations that make electrons heavier are left out."], "values": {"plasma_frequency_eV": 2.95, "rms_fermi_velocity_1e5_m_per_s": 4.23, "resistivity_times_mean_free_path_1e-16_ohm_m2": 26.0, "lowest_plasma_frequency_eV": 2.06, "highest_plasma_frequency_eV": 3.31, "resistivity_times_mean_free_path_along_best_axis_1e-16_ohm_m2": 22.3, "resistivity_times_mean_free_path_along_worst_axis_1e-16_ohm_m2": 38.8}, "structure": {"origin_choice": 2, "cell": {"a": 3.791, "c": 9.059}, "sites": [["Sr", "2c", 0.25, 0.25, 0.359], ["Ni", "2a", 0.75, 0.25, 0], ["Ge", "2c", 0.25, 0.25, 0.8437], ["N", "2c", 0.25, 0.25, 0.6437]], "relaxed_in": "r²SCAN", "starting_structure": "a calculated one from the Alexandria database"}, "ground_state": {"method": "r²SCAN", "program": "dft", "energy_above_hull_meV_per_atom": 0, "magnetic_order": "none"}, "notes_on_the_results": {"notes": ["The plasma frequency is 3.31 eV in the ab plane and 2.06 along c, with a root mean square of 2.95. On their own k-mesh, these sums have 0.30 states per eV and atom at the Fermi level.", "The resistivity times λ is 22.3 × 10⁻¹⁶ Ω m² in the ab plane and 38.8 along c, with a harmonic mean of 26.0."]}, "run_times": {"this_property": ["r²SCAN single point with band energies, 2 runs (8 atoms, 384 k-points): 8 s (bands at 72 k-points) and 11 s (bands at 147 k-points) on 4 vCPUs (AMD EPYC).", "r²SCAN single point with band energies (8 atoms, 384 k-points, bands at 320 k-points): 20 s on 16 vCPUs (AMD EPYC).", "BoltzTraP2, band interpolation and Boltzmann transport, 2 runs (8 atoms, 4 bands): 3 s (72 irreducible k-points) and 4 s (147 irreducible k-points) on 4 vCPUs (Intel Xeon).", "Together these used 7.1 vCPU-minutes."]}}